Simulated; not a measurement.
{"material": "amorphous Si₆₁B₂₆Zr₁₃ oxide", "family": "silicate glasses and oxynitrides", "design": {"base": "Si", "second": "Zr", "second_percent": 13, "third": "B", "third_percent": 26, "fourth": null, "fourth_percent": 0, "nitrogen": 0}, "nominal_atomic_percent": {"B": 9.06, "O": 65.16, "Si": 21.25, "Zr": 4.53}, "method": "One cell of this glass, which learned potentials quenched from the melt and DFT then relaxed. One cell's values scatter about the glass's. Springs kept the hot anions from pairing. So fast a quench leaves more disorder than a real glass has, and the composition may really crystallise or unmix. VASP then calculated the cells in r²SCAN+rVV10 at one k-point, without spin. A cell counts as relaxed if no force is over 0.15 eV/Å. A learned potential proposes how the ions follow a strain or a field, and directions in which it slides are pinned. That can leave one cell's modulus a fifth too high. The moduli are Voigt's averages, an upper bound. Neighbours are counted within 1.32 times the cation's usual distance to its three nearest anions, and their means are over the cations. The mean bond length averages each kind of bond's median. The formation energy is from the elements' crystals and molecules, whose runs had their own cutoff and k-meshes, with no correction. The electrons' responses are plain r²SCAN's. The spectrum is of independent electrons on a finer mesh, with the empty bands raised by HSE06's shift. Tauc's line is fitted where α is 30,000 to 200,000 per cm, and no gap is given where it ends well below the cells' lowest transitions. The index is at 633 nm, from ε∞ in a finite field, with that spectrum's dispersion.", "check_against_measurements": {"summary": "Against measurements on dense films and bulk glasses of oxides and oxynitrides, this method's mean error, and its root-mean-square error in a change, were: density 1% low and 5% (45 cases); Young's modulus 18% low and 21% (29 cases); index 1% high and 3% (34 cases); dielectric constant κ 3% low and 37% (76 cases); Tauc gap 13% low and 23% (31 cases, and 1 with no value). Over amorphous materials of all sorts, they were 1% high and 2% for 50 bond lengths, and 1% high and 13% for 53 coordination numbers. No formation energy or thermal conductivity was compared.", "properties": {"density": {"bar": "met", "least_change_taken_as_resolved": "12%"}, "Young's modulus": {"bar": "missed, with an error in a change of 21% (23% among films), against a bar of 11% and 64% for predicting no change", "least_change_taken_as_resolved": "26%"}, "refractive index": {"bar": "missed, with an error in a change of 4.1% among films, against a bar of 3.5% and 19% for predicting no change", "least_change_taken_as_resolved": "7%"}, "dielectric constant κ": {"bar": "missed, with an error in a change of 37% (45% among films), against a bar of 15% and 90% for predicting no change", "least_change_taken_as_resolved": "57%"}, "Tauc gap": {"bar": "missed, with an error in a change of 23%, against a bar of 9% and 39% for predicting no change", "least_change_taken_as_resolved": "26%"}, "mean bond length": {"bar": "missed, with an error in a change of 2.7% among films, against a bar of 2% and 22% for predicting no change", "least_change_taken_as_resolved": "4%"}, "mean coordination number": {"bar": "missed, with an error in a change of 13% (15% among films), against a bar of 10% and 69% for predicting no change", "least_change_taken_as_resolved": "17%"}}}, "atoms_in_the_cell": {"B": 8, "O": 64, "Si": 21, "Zr": 5}, "density_g_per_cm3": 2.618, "youngs_modulus_gpa": 57.234, "mean_coordination": 3.912, "mean_bond_length_angstrom": 1.65, "formation_energy_ev_per_atom": -2.963, "static_dielectric_constant": 5.138, "refractive_index": 1.569, "tauc_gap_ev": 6.429, "bulk_modulus_gpa": 37.16, "shear_modulus_gpa": 23.017, "electronic_dielectric_constant": 2.425, "hse06_gap_between_levels_at_gamma_ev": 5.945, "failures": [], "structure_from_the_learned_potential": {"cubic_cell_side_angstrom": 11.061, "positions_angstrom": {"B": [[7.622, 4.763, 2.608], [5.663, 1.667, 8.335], [1.61, 5.182, 7.767], [5.063, 4.672, 10.639], [1.545, 9.765, 10.737], [8.113, 1.156, 5.258], [5.517, 10.406, 9.342], [7.151, 7.622, 5.286]], "O": [[0.931, 6.451, 5.71], [10.041, 4.285, 5.612], [8.476, 3.667, 9.991], [2.173, 7.288, 3.551], [7.013, 0.41, 4.978], [3.57, 9.13, 2.377], [7.956, 6.726, 5.895], [6.99, 2.23, 0.481], [1.544, 8.68, 10.137], [8.672, 4.719, 3.498], [4.807, 4.648, 0.906], [10.313, 10.198, 8.619], [8.853, 9.656, 3.013], [9.848, 7.482, 4.147], [3.884, 4.195, 3.262], [4.327, 3.899, 9.78], [2.667, 7.071, 0.936], [2.455, 8.611, 5.858], [4.534, 10.753, 4.311], [1.898, 0.064, 6.737], [6.199, 0.162, 2.417], [1.962, 10.455, 4.087], [5.748, 0.739, 9.389], [1.931, 4.449, 10.724], [4.577, 6.695, 2.619], [1.112, 2.13, 1.513], [6.382, 4.957, 3.091], [10.583, 2.848, 3.472], [8.719, 7.449, 1.655], [8.278, 2.403, 4.677], [9.073, 8.26, 10.086], [9.994, 7.724, 7.628], [5.392, 2.169, 3.923], [10.417, 0.479, 2.297], [2.973, 2.387, 5.052], [4.584, 1.672, 7.538], [0.292, 4.711, 7.754], [7.992, 9.44, 7.921], [6.738, 2.492, 8.199], [7.474, 4.98, 7.991], [6.597, 7.435, 8.542], [3.608, 6.354, 5.54], [1.942, 6.211, 8.542], [8.47, 10.778, 0.626], [6.026, 5.477, 10.123], [10.516, 9.194, 1.003], [3.233, 2.038, 0.083], [9.033, 0.684, 6.116], [5.408, 9.776, 8.136], [5.6, 9.876, 10.568], [2.203, 2.544, 8.853], [9.252, 3.006, 7.704], [2.596, 4.45, 7.043], [1.666, 10.934, 0.197], [4.832, 4.036, 5.72], [10.783, 6.634, 0.15], [4.899, 5.689, 7.732], [0.423, 2.199, 6.754], [7.234, 7.837, 3.923], [0.039, 9.82, 5.742], [7.855, 4.581, 1.287], [6.309, 8.426, 6.041], [3.227, 0.612, 2.199], [9.602, 2.637, 1.032]], "Si": [[3.231, 7.543, 2.351], [6.254, 5.887, 8.568], [9.37, 3.524, 4.294], [7.938, 3.52, 8.494], [2.854, 3.268, 10.132], [4.913, 5.137, 2.432], [9.754, 7.829, 0.435], [2.252, 7.147, 5.162], [4.25, 3.164, 4.46], [9.364, 8.857, 8.599], [6.557, 8.747, 7.609], [5.814, 0.612, 3.912], [4.02, 5.166, 6.522], [10.591, 3.517, 6.99], [8.219, 3.254, 0.452], [9.56, 10.314, 1.723], [2.301, 1.176, 1.034], [3.343, 10.456, 3.259], [8.67, 8.049, 3.195], [10.67, 2.047, 2.068], [1.643, 9.957, 5.585]], "Zr": [[2.683, 1.968, 6.99], [9.98, 6.676, 5.945], [6.612, 0.286, 0.534], [1.546, 6.411, 10.532], [10.676, 0.203, 7.006]]}}, "structure_relaxed_by_dft": {"cubic_cell_side_angstrom": 11.1, "positions_angstrom": {"B": [[7.654, 4.782, 2.613], [5.689, 1.688, 8.353], [1.626, 5.195, 7.802], [5.071, 4.687, 10.679], [1.545, 9.797, 10.765], [8.146, 1.165, 5.284], [5.544, 10.456, 9.368], [7.187, 7.646, 5.302]], "O": [[0.934, 6.466, 5.749], [10.088, 4.298, 5.624], [8.498, 3.65, 10.024], [2.184, 7.307, 3.583], [7.046, 0.42, 4.989], [3.576, 9.153, 2.402], [7.996, 6.743, 5.911], [7.005, 2.246, 0.499], [1.525, 8.704, 10.178], [8.694, 4.732, 3.52], [4.82, 4.666, 0.909], [10.356, 10.23, 8.648], [8.874, 9.69, 3.012], [9.886, 7.529, 4.166], [3.91, 4.203, 3.271], [4.335, 3.902, 9.823], [2.653, 7.103, 0.957], [2.443, 8.64, 5.891], [4.56, 10.791, 4.309], [1.906, 0.072, 6.756], [6.243, 0.177, 2.429], [1.978, 10.492, 4.114], [5.787, 0.753, 9.399], [1.938, 4.463, 10.766], [4.58, 6.711, 2.625], [1.102, 2.116, 1.501], [6.408, 4.985, 3.082], [10.615, 2.864, 3.472], [8.762, 7.476, 1.665], [8.328, 2.411, 4.697], [9.12, 8.289, 10.119], [10.038, 7.745, 7.651], [5.409, 2.172, 3.945], [10.433, 0.484, 2.315], [2.994, 2.395, 5.08], [4.595, 1.704, 7.565], [0.312, 4.713, 7.775], [8.032, 9.454, 7.956], [6.767, 2.515, 8.208], [7.509, 5.01, 8.042], [6.606, 7.463, 8.572], [3.605, 6.377, 5.587], [1.949, 6.226, 8.583], [8.494, 10.827, 0.622], [6.028, 5.499, 10.156], [10.544, 9.235, 1.008], [3.237, 2.048, 0.092], [9.055, 0.698, 6.164], [5.449, 9.816, 8.164], [5.601, 9.937, 10.607], [2.205, 2.545, 8.894], [9.285, 3.049, 7.721], [2.621, 4.459, 7.086], [1.68, 10.972, 0.172], [4.853, 4.061, 5.724], [10.823, 6.661, 0.152], [4.934, 5.689, 7.754], [0.424, 2.21, 6.77], [7.27, 7.858, 3.936], [0.035, 9.864, 5.768], [7.902, 4.59, 1.292], [6.351, 8.451, 6.067], [3.223, 0.596, 2.198], [9.629, 2.632, 1.03]], "Si": [[3.234, 7.566, 2.374], [6.278, 5.91, 8.603], [9.409, 3.54, 4.305], [7.965, 3.538, 8.52], [2.86, 3.275, 10.173], [4.929, 5.154, 2.436], [9.792, 7.862, 0.439], [2.254, 7.172, 5.196], [4.268, 3.175, 4.475], [9.411, 8.88, 8.628], [6.59, 8.777, 7.639], [5.842, 0.616, 3.925], [4.041, 5.177, 6.548], [10.633, 3.531, 7.007], [8.248, 3.26, 0.453], [9.582, 10.359, 1.727], [2.303, 1.17, 1.031], [3.354, 10.49, 3.272], [8.704, 8.084, 3.203], [10.701, 2.051, 2.071], [1.646, 9.998, 5.613]], "Zr": [[2.69, 1.984, 7.021], [10.018, 6.7, 5.955], [6.632, 0.3, 0.538], [1.551, 6.428, 10.582], [10.709, 0.206, 7.033]]}}, "run_times": ["melt and quench on the learned potential PET-MAD-S 1.6 (with VASP's single points, to correct its pressure), 6 runs (98 to 103 atoms): 5,647 to 9,747 s each on 4 vCPUs (AMD EPYC).", "r²SCAN+rVV10 relaxation in VASP, 6 runs (98 to 103 atoms): 274 to 581 s each on 16 vCPUs (AMD EPYC, Intel Xeon).", "r²SCAN response to a field in VASP, 4 runs (98 to 103 atoms): 1,248 to 1,847 s each on 16 vCPUs (AMD EPYC, Intel Xeon).", "r²SCAN response to a field in VASP (again, by damped steps, as the Born charges had missed their sum rule) (103 atoms): 1,932 s on 16 vCPUs (AMD EPYC).", "r²SCAN+rVV10 force constants in VASP, 4 runs (98 to 103 atoms): 442 to 914 s each on 16 vCPUs (AMD EPYC, Intel Xeon).", "r²SCAN+rVV10 elastic constants in VASP, 6 runs (98 to 103 atoms): 762 to 1,129 s each on 16 vCPUs (AMD EPYC, Intel Xeon).", "HSE06 levels in VASP, 4 runs (98 to 103 atoms): 170 to 363 s each on 16 vCPUs (AMD EPYC, Intel Xeon).", "r²SCAN optical spectrum in VASP, 4 runs (98 to 103 atoms): 563 to 616 s each on 16 vCPUs (AMD EPYC, Intel Xeon)."]}